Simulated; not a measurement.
{"formula": "Pt2AuGe4", "space_group": "C2/m", "property": "relaxed structure and formation energy", "method": {"name": "r²SCAN", "program": "dft", "known_error": "On alloys and other crystals with few anions or none in our tests, it missed measured formation enthalpies by 0.05 eV per atom and volumes by 1.5% on average. Its competing phases and elements may have used any of our builds. Put on one zero, their energies agreed within 0.13 meV per atom in nine of ten, but about one magnetic run in fifty ended in another state."}, "notes": ["A learned potential took the relaxation's first steps, and DFT finished it. No distortion of lower symmetry was looked for, except any that an order of spins or orbitals brings, so the crystal may be unstable against one.", "The values with spin–orbit coupling rest on a further run, with no atom moved. All the others leave it out.", "The hull is built from a list of measured and predicted phases of these elements, in the same method. Most of those were relaxed by a learned potential and then loosely by DFT, which in a few left the potential's cell as it was.", "In our tests the cohesive energies of 22 transition metals missed by 0.4 eV per atom on average, and a compound carries its elements' errors in proportion.", "The states at the Fermi level are averaged over about 0.1 eV.", "A label such as Ge1 counts that element's sites, in the structure's order.", "The formation energy is relative to fcc Pt, fcc Au and diamond Ge.", "Our list of phases has no other structure of this formula, so none was compared."], "caution": "Some of these results are doubtful; see the notes after them.", "structure": {"cell": {"a": 7.269, "b": 4.022, "c": 9.341, "beta": 108.9}, "sites": [["Pt", "4i", 0.0747, 0, 0.3066], ["Au", "2a", 0, 0, 0], ["Ge", "4i", 0.2084, 0, 0.5964], ["Ge", "4i", 0.3651, 0, 0.1704]], "relaxed_in": "r²SCAN", "before_relaxation": {"source": "a calculated one from the Alexandria database", "space_group": "C2/m", "cell": {"a": 7.291, "b": 4.097, "c": 9.391, "beta": 107.66}, "sites": [["Pt", "4i", 0.0846, 0, 0.3069], ["Au", "2a", 0, 0, 0], ["Ge", "4i", 0.2048, 0, 0.5969], ["Ge", "4i", 0.3726, 0, 0.1706]]}}, "values": {"formation_energy_eV_per_atom": -0.231, "energy_above_hull_meV_per_atom": 60, "cohesive_energy_eV_per_atom": 4.56, "band_gap_eV": 0.0, "states_at_fermi_level_per_eV_per_atom": 0.29, "unenhanced_sommerfeld_coefficient_mJ_per_K2_per_mol_of_atoms": 0.68, "density_g_per_cm3": 11.28, "volume_Å3_per_atom": 18.46, "magnetic_order": "none", "formation_energy_with_spin_orbit_eV_per_atom": -0.223, "band_gap_with_spin_orbit_eV": 0.0, "states_at_fermi_level_with_spin_orbit_per_eV_per_atom": 0.28, "dimensions_of_bonding": 3, "is_polar": false, "nearest_neighbours_Å": {"Pt–Ge": 2.5, "Au–Ge": 2.62}, "neighbours": {"Pt": "7 Ge at 2.50 to 2.79 Å and 1 Au at 2.74 Å", "Au": "6 Ge (2 at 2.62 and 4 at 2.92 Å) and 2 Pt at 2.74 Å", "Ge1": "4 Pt (1 at 2.50, 2 at 2.53 and 1 at 2.56 Å) and 3 Ge (2 at 2.89 and 1 at 2.98 Å)", "Ge2": "3 Pt (2 at 2.59 and 1 at 2.79 Å) and 3 Au (1 at 2.62 and 2 at 2.92 Å)"}, "lowest_mixture_of_other_formulas": [{"formula": "Pt2Ge3", "space_group": "Pnma", "share_of_atoms": 0.714, "formation_energy_eV_per_atom": -0.408, "structure_is_from": "the Materials Project"}, {"formula": "Au", "share_of_atoms": 0.143}, {"formula": "Ge", "share_of_atoms": 0.143}], "energy_above_that_mixture_meV_per_atom": 60}, "notes_on_the_results": {"notes": ["In a separate calculation of its elastic constants at 0 K, a strain lowered the structure's energy, so it came out mechanically unstable. These values are for it undistorted.", "The relaxed crystal is itself among the listed phases, one from Alexandria.", "No lower state came from starting with parallel spins."]}, "run_times": {"relaxation_and_ground_state": ["The learned potential PET-MAD, first guess at the structure, which DFT may not use (7 atoms): 16 s on 4 vCPUs (AMD EPYC).", "r²SCAN single point, 4 runs (7 atoms): from 11 s (72 k-points, spin-polarised) to 19 s (288 k-points, spin-polarised, light settings) on 4 vCPUs (AMD EPYC), summing to 60 s.", "r²SCAN single point (7 atoms, 720 k-points): 13 s on 16 vCPUs (AMD EPYC).", "r²SCAN relaxation, 2 runs (7 atoms, 6 steps): 14 s (288 k-points) and 18 s (720 k-points) on 16 vCPUs (AMD EPYC).", "r²SCAN single point with band energies (7 atoms, 400 k-points, bands at 418 k-points): 12 s on 16 vCPUs (AMD EPYC).", "r²SCAN single point with density of states (7 atoms, 144 k-points, 1,152-point k-mesh for the density of states): 7 s on 16 vCPUs (AMD EPYC).", "r²SCAN+SOC single point with density of states (7 atoms, 144 k-points, 1,152-point k-mesh for the density of states): 29 s on 16 vCPUs (AMD EPYC).", "Together these used 30 vCPU-minutes."]}}